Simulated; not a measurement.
{"formula": "Cs2TeO3", "space_group": "P321", "property": "lattice thermal conductivity", "of": {"temperature_K": 300}, "method": {"name": "harmonic phonons by finite displacements in r²SCAN+rVV10", "program": "Our DFT code for the forces and phonopy 4.13 for the interpolation, with our own scripts for the force constants and sums", "known_error": "In our tests of r²SCAN, 11 of 136 crystals with a measured structure had an imaginary mode, and in 7 crystals whose lowest mode was at 20i to 73i cm⁻¹, VASP's lay within 9 cm⁻¹ of it."}, "notes": ["The values leave out spin–orbit coupling.", "The remaining notes are on the crystal's structure and ground state.", "The gap in r²SCAN+rVV10 is typically 20 to 30% too narrow, by our tests."], "caution": "Some of these results are doubtful; see the notes after them.", "values": {"conductivity_W_per_m_K": null}, "structure": {"cell": {"a": 6.721, "c": 7.867}, "sites": [["Cs", "1a", 0, 0, 0], ["Cs", "1b", 0, 0, 0.5], ["Cs", "2d", "1/3", "2/3", 0.1342], ["Te", "2d", "1/3", "2/3", 0.6573], ["O", "6g", 0.14, 0.3898, 0.7653]], "relaxed_in": "r²SCAN+rVV10", "starting_structure": "a calculated one from the Materials Project"}, "ground_state": {"method": "r²SCAN+rVV10", "program": "our DFT code", "energy_above_hull_meV_per_atom": 0, "magnetic_order": "none"}, "notes_on_the_results": {"notes": ["No conductivity was calculated, since the Boltzmann equation needs every phonon to be real.", "There are imaginary modes at 1 of the 4 wavevectors that were calculated. The lowest calculated mode is 14i cm⁻¹ at L. It has 64% of its kinetic energy on Cs and 32% on O, and moves the atoms mostly perpendicular to c. O moves furthest. So the crystal would probably distort at 0 K, unless zero-point motion prevents it. Heat can make such a structure stable, which harmonic phonons can't show."]}, "run_times": {"this_property": ["Our DFT code, r²SCAN+rVV10 single point, 15 runs (12 atoms, 48 k-points): 15 to 20 s each on 4 vCPUs (AMD EPYC), summing to 4.6 min.", "Our DFT code, r²SCAN+rVV10 single point, 43 runs (24 atoms, 24 k-points): 7 to 18 s each on 16 vCPUs, summing to 9.1 min.", "Our DFT code, r²SCAN DFPT permittivity and Born charges with their ground state (12 atoms, 36 k-points, further k-points of its own for the field's response): 11 s on 16 vCPUs (AMD EPYC).", "phonopy, phonon spectrum and thermal properties from given force constants (12 atoms): 3 s on 4 vCPUs (AMD EPYC).", "phonopy, phonon density of states from given force constants (12 atoms): 2 s on 4 vCPUs (AMD EPYC).", "Together these used 2.8 vCPU-hours."]}}